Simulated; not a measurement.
{"formula": "PdPb2", "space_group": "I4/mcm", "property": "plasma frequency and Fermi velocity", "method": {"name": "r²SCAN", "program": "The DFT code and BoltzTraP2 26.3.1", "known_error": "In our tests on 28 metals, its plasma frequencies missed the measured ones by 13% in the median and were mostly too high, most of all in the magnets Fe and FeSn, at 1.7 and 2.6 times the measured."}, "notes": ["BoltzTraP2 interpolated the bands from 936 irreducible k-points. The sums over the Fermi surface are at 300 K, without spin–orbit coupling. The plasma frequency is Drude's, unscreened. All electrons are taken to have one mean free path λ, which isn't calculated. Correlations that make electrons heavier are left out."], "values": {"plasma_frequency_eV": 5.61, "rms_fermi_velocity_1e5_m_per_s": 7.73, "resistivity_times_mean_free_path_1e-16_ohm_m2": 12.8, "lowest_plasma_frequency_eV": 5.41, "highest_plasma_frequency_eV": 5.7, "resistivity_times_mean_free_path_along_best_axis_1e-16_ohm_m2": 12.3, "resistivity_times_mean_free_path_along_worst_axis_1e-16_ohm_m2": 14.0}, "structure": {"cell": {"a": 6.928, "c": 5.908}, "sites": [["Pd", "4a", 0, 0, 0.25], ["Pb", "8h", 0.1637, 0.6637, 0]], "relaxed_in": "r²SCAN", "starting_structure": "a measured one from the Crystallography Open Database"}, "ground_state": {"method": "r²SCAN", "program": "dft", "energy_above_hull_meV_per_atom": 0, "magnetic_order": "none"}, "notes_on_the_results": {"notes": ["The plasma frequency is 5.70 eV in the ab plane and 5.41 along c, with a root mean square of 5.61. On their own k-mesh, these sums have 0.48 states per eV and atom at the Fermi level.", "The resistivity times λ is 12.3 × 10⁻¹⁶ Ω m² in the ab plane and 14.0 along c, with a harmonic mean of 12.8."]}, "run_times": {"this_property": ["r²SCAN single point with band energies, 2 runs (6 atoms, 7×7×7 k-mesh): 11 s (bands at 59 k-points) and 17 s (bands at 150 k-points) on 4 vCPUs (AMD EPYC).", "r²SCAN single point with band energies, 5 runs (6 atoms, 7×7×7 k-mesh): from 10 s (bands at 349 k-points) to 17 s (bands at 936 k-points) on 16 vCPUs (AMD EPYC), summing to 65 s.", "BoltzTraP2, band interpolation and Boltzmann transport, 4 runs (6 atoms, 5 bands): from 12 s (59 irreducible k-points) to 21 s (936 irreducible k-points) on 4 vCPUs (AMD EPYC), summing to 59 s.", "Together these used 23 vCPU-minutes."]}}